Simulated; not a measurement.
{"formula": "Ba2SnF8", "space_group": "C2/m", "property": "orbital make-up of the electronic states", "method": {"name": "r²SCAN, with Löwdin's projections of the states", "program": "our DFT code", "known_error": "In our tests on 61 crystals, our DFT code and VASP agreed within 0.05 eV on a centre and 1 point on a share nine times in ten, but another choice of orbitals often changes a share by 10 to 60% of itself, and typically moves a centre by 0.1 eV, or by 0.3 for an early metal's d and 0.7 for a metal's p."}, "notes": ["Our DFT code projects the states on free atoms' orbitals, made orthogonal by Löwdin's method, and our own script averages over energy, so counts and shares are approximate.", "A shell's centre is the mean energy of the middle 80% of its filled states, over all its element's atoms, and its marks are the means around their 10% and 90% points. Its count includes its share of the bonds, so a formally empty shell has one too.", "What a shell has below the lowest energy that is counted, as in the 2s bands of N, O and F, is left out, so its count can be short.", "Energies are from the valence-band top, and states are counted down to −12 eV, or −17 for Ba 5p and Sn 5s. A shell may have gaps between its marks, so its centre is a mean and needn't be a level. Weight in a distant band can pull a mark far out, and the centre too.", "The shares of the highest filled and the lowest empty state are means over any states that are degenerate with them. Those within 0.3 eV can differ, since a flatter band nearby can outweigh that state.", "The empty d shell of Ba is projected on for the shares, and not for the counts.", "The d shell of Ba is wide enough to take in part of the neighbours' states, so its weight in the filled states can be too high.", "These states are calculated without spin–orbit coupling, which would split Ba 5p and Sn 5p.", "The remaining notes are on the crystal's structure and ground state.", "The gap of a halide in r²SCAN is typically 25 to 35% too narrow, by our tests."], "caution": "Some of these results are doubtful; see the notes after them.", "values": {"filled_shells": {"Ba 5p": {"electrons_per_atom": 5.9, "centre_eV": -8.65, "lower_mark_eV": -8.9, "upper_mark_eV": -7.1}, "Sn 5s": {"electrons_per_atom": 0.5, "centre_eV": -6.01, "lower_mark_eV": -6.4, "upper_mark_eV": -5.9}, "Sn 5p": {"electrons_per_atom": 0.7, "centre_eV": -3.8, "lower_mark_eV": -4.1, "upper_mark_eV": -2.7}, "F 2p": {"electrons_per_atom": 5.7, "centre_eV": -1.85, "lower_mark_eV": -4.0, "upper_mark_eV": -0.4}}, "shares_within_0.3_eV_of_the_valence_band_top_percent": {"F 2p": 94, "Ba 5d": 1, "the rest": 5}, "shares_within_0.3_eV_of_the_conduction_band_bottom_percent": {"Sn 5s": 37, "F 2p": 18, "Ba 5d": 5, "the rest": 40}, "shares_of_the_highest_filled_state_percent": {"F 2p": 93, "Ba 5d": 1, "the rest": 6}, "shares_of_the_lowest_empty_state_percent": {"Sn 5s": 34, "F 2p": 15, "Ba 5d": 4, "the rest": 47}}, "structure": {"cell": {"a": 10.735, "b": 8.048, "c": 4.952, "beta": 109.13}, "sites": [["Ba", "4i", 0.3363, 0, 0.6409], ["Sn", "2a", 0, 0, 0], ["F", "4i", 0.1121, 0, 0.7611], ["F", "4i", 0.4111, 0, 0.1928], ["F", "8j", 0.1197, 0.1707, 0.2442]], "relaxed_in": "r²SCAN", "starting_structure": "a calculated one from the Alexandria database"}, "ground_state": {"method": "r²SCAN", "program": "our DFT code", "energy_above_hull_meV_per_atom": 35, "magnetic_order": "none"}, "notes_on_the_results": {"notes": ["The highest energy at which Ba 5p holds most of the states is −8.22 eV, and the next band begins 2.00 eV above that.", "The rest of the states lies in shells that aren't named, such as most elements' outer s, or in no orbital, as between the atoms. At the conduction-band bottom it is so large that the named shells are a poor description. Most metals' empty p shells aren't projected on, so their neighbours' counts and shares take in part of that weight."]}, "run_times": {"this_property": ["Our DFT code, r²SCAN single point with density of states, 2 runs (11 atoms, 96 k-points, 972-point k-mesh for the density of states): 18 to 23 s each on 16 vCPUs (AMD EPYC).", "Of these, the runs added for the analysis of the shells (methods run: r²SCAN) used 4.8 vCPU-minutes.", "Of these, the runs added for the analysis of the band edges (methods run: r²SCAN) used 6.1 vCPU-minutes.", "A calculation may also rest on runs that weren't added for it."]}}